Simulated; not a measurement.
{"fragment": "cyclo[CH(SiCl2)CHCHCHCH]", "formula": "SiC5H5Cl2", "face": "C54-TiSi₂(111)", "about": "Part of a network of reactions for the thermal atomic layer deposition of TiSi2 on itself. The slab was cut from the crystal at rev-vdW-DF2's lattice (a = 4.805, b = 8.267, c = 8.541 Å), and is 6.9 Å thick, with its lowest 42% of atoms held and Si outermost. In rev-vdW-DF2 it had the lowest surface energy of 26 endings of 9 low-index faces that aren't polar, each in its smallest cell, at chemical potentials midway between those of the film's equilibria with its two neighbouring solids. In rev-vdW-DF2's tests of this slab with Cl, CO and an adatom, a finer k-mesh than the energies' moved an energy of adsorption by up to 0.01 eV (1.1%), a wider cell (where the site was the same) by 0.006 eV (0.5%), and more held layers by 0.04 eV (3.5%), where the percentages are of those energies' mean size. The film is taken to be this form of the crystal, though it may grow in another, or be amorphous.", "method": "Plane-wave PAW DFT. rev-vdW-DF2 made the structures and vibrations, from starts that learned potentials proposed, and r²SCAN+rVV10, optB88-vdW and RPBE are single points on those structures. optB88-vdW is close kin to rev-vdW-DF2, so their agreement shows little, and RPBE has no dispersion, so it binds large fragments too weakly. A star marks what is adsorbed. Each fragment is alone in its cell on a clean face, where a film that grows is crowded and rough. Energies are electronic, with no zero-point energy unless they say so. The slab is Ti24Si48, with its lowest 30 atoms held, in a cell of 1.36 nm² by 25 Å, with a dipole correction. Its k-mesh is 2×2 shifted for structures and 3×3 for energies, which are extrapolated from a Gaussian smearing of 0.2 eV. Each energy had a search for lower electronic states. rev-vdW-DF2's also tested for a magnet, and the other methods have spin only where it found one. Free molecules and solids were relaxed in rev-vdW-DF2 too, in cells and meshes of their own, and each method has one cutoff for them and the slab. Atoms count as bonded within 1.22 times the sum of their covalent radii plus 0.1 Å, and hollows of different stacking aren't told apart. Wavenumbers are with the slab held still, so by the reduced mass the stretch of a bond to one of its atoms is too low, by up to about half where that atom is much the lighter.", "search": "The learned potential PET-MAD relaxed 112 starts, which were made by docking it at random sites. It then tried 96 changes to the lowest. Another learned potential relaxed 144 more starts. DFT relaxed 5 of the proposed structures.", "known_errors": ["Against 9 binding energies of H, O and small molecules on Ru, Rh and Ir, derived from measurements, the mean absolute error was 0.33 eV (29% of the mean size) in rev-vdW-DF2, 0.49 (43%) in r²SCAN+rVV10, 0.33 (29%) in optB88-vdW and 0.29 (25%) in RPBE. In rev-vdW-DF2, all of them were too strong. RPBE's error is mostly that of NH₃ and two alkanes, which it binds too weakly or not at all. In rev-vdW-DF2, 7 differences between them of over 0.2 eV (0.61 on average) were 25% off, and 100% had the right sign. So rev-vdW-DF2 missed our pass mark (0.2 eV and 25%, with differences under 50% off and 85% right in sign). Trends between faces are barely tested. No measured case had a halogen, a precursor or a large ligand, or was on Mo or a compound.", "A random 75 early fragments were searched again, about three times as hard and from another seed. In rev-vdW-DF2 that found a state over 0.1 eV lower (3% of a mean formation energy) in 6 of them, by at most 0.8 eV. The larger ones among them had had about 50 to 65 starts on PET-MAD, where later ones have 112."], "first_starts_that_became_something_else_on_PET-MAD": {"cyclo[CCHCH(SiCl2)CHCH]* + H*": 4, "cyclo[CH(SiCl)CHCHCHCH]* + Cl*": 4, "(Cp)* + SiCl2*": 3, "[Cl][Si]1([Cl])[CH]2[CH][CH][CH][CH]21*": 1, "others": 2}, "formation_energy_eV": {"reaction": "2 HCl(g) + SiH4(g) + 5 CH4(g) → cyclo[CH(SiCl2)CHCHCHCH]* + 10.5 H2(g)", "rev-vdW-DF2": 3.22, "r²SCAN+rVV10": 4.01, "optB88-vdW": 3.09, "RPBE": 5.5, "range": "2.41 eV, 61% of their mean size (0.92 eV without RPBE)", "signs": "agree"}, "in_rev-vdW-DF2": {"bonded": "Si to 1 Si and 1 Ti", "bonds_to_the_slab_Å": {"Si2–Ti(s)": [2.65], "Si2–Si(s)": [2.87]}, "own_bonds_Å": {"Cl1–Si2": 2.14, "Si2–Cl3": 2.16, "Si2–C4": 1.95, "C4–C6": 1.48, "C6–C8": 1.37, "C8–C10": 1.45, "C4–C12": 1.48, "C10–C12": 1.37}, "bader_charge_e": -0.45, "bader_charges_e": {"Cl1": -0.75, "Si2": 1.6, "Cl3": -0.74, "C4": -0.56, "C6": -0.08, "C8": -0.04, "C10": -0.04, "C12": -0.06}, "work_function_eV": {"clean": 4.68, "with_it": 4.86}, "d_band_centre_of_the_bonded_atoms_when_clean_eV": 1.13, "largest_move_of_a_slab_atom_Å": 0.08, "wavenumbers_cm-1": "27 40 46 88 92 107 118 139 145 169 227 252 391 414 429 559 663 723 756 807 821 895 910 918 952 985 1021 1068 1101 1197 1278 1370 1424 1521 2973 3099 3110 3125 3131", "poses_and_their_eV_above_it_on_the_structures_mesh": [["Si to 1 Si and 1 Ti", 0.0], ["Si to 1 Ti; C to 1 Si (×2)", 0.12], ["Si to 2 Si and 1 Ti; C to 1 Si (×2)", 0.22], ["Cl to 1 Si; Si to 2 Si and 1 Ti; C to 1 Si (×2)", 0.24]], "structure_Å": "Cl1 0.00 0.00 2.32; Si2 -0.26 2.01 1.62; Cl3 1.52 2.94 2.42; C4 -1.49 2.59 3.02; H5 -0.90 2.34 3.91; C6 -2.79 1.89 2.89; H7 -2.92 0.81 3.04; C8 -3.77 2.81 2.65; H9 -4.83 2.59 2.50; C10 -3.19 4.13 2.64; H11 -3.74 5.06 2.48; C12 -1.84 4.03 2.87; H13 -1.13 4.84 2.95; Ti(s) -0.81 2.50 -0.92; Si(s) 1.12 0.98 -0.68"}, "run_times": ["a search for a fragment's poses with the learned potential PET-MAD (85 atoms): 724 s on 16 vCPUs (AMD EPYC).", "relaxations with a learned potential, and not DFT (85 atoms): 27 s on one shared H100.", "rev-vdW-DF2 relaxation of a slab, 6 runs (72 to 85 atoms): 25 to 230 s each on 16 vCPUs (AMD EPYC).", "rev-vdW-DF2 single point on a slab, with a search for lower electronic states, 3 runs (72 to 85 atoms): 14 to 282 s each on 16 vCPUs (AMD EPYC).", "r²SCAN+rVV10 single point on a slab, with a search for lower electronic states, 2 runs (72 to 85 atoms): 85 to 109 s each on 16 vCPUs (AMD EPYC).", "optB88-vdW single point on a slab, with a search for lower electronic states, 2 runs (72 to 85 atoms): 27 to 56 s each on 16 vCPUs (AMD EPYC).", "RPBE single point on a slab, with a search for lower electronic states, 2 runs (72 to 85 atoms): 19 to 51 s each on 16 vCPUs (AMD EPYC).", "rev-vdW-DF2 force constants of an adsorbate by finite differences in the DFT code, 3 runs (85 atoms): 249 to 686 s each on 16 vCPUs (AMD EPYC)."]}